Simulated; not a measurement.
{"formula": "Sc5PdAu4", "space_group": "P4/mmm", "property": "orbital make-up of the electronic states", "method": {"name": "r²SCAN, with Löwdin's projections of the states", "program": "our DFT code", "known_error": "In our tests on 61 crystals, our DFT code and VASP agreed within 0.05 eV on a centre and 1 point on a share nine times in ten, but another choice of orbitals often changes a share by 10 to 60% of itself, and typically moves a centre by 0.1 eV, or by 0.3 for an early metal's d and 0.7 for a metal's p."}, "notes": ["Our DFT code projects the states on free atoms' orbitals, made orthogonal by Löwdin's method, and our own script averages over energy, so counts and shares are approximate.", "A shell's centre is the mean energy of the middle 80% of its filled states, over all its element's atoms, and its marks are the means around their 10% and 90% points. Its count includes its share of the bonds, so a formally empty shell has one too.", "Energies are from the Fermi level, and states are counted down to −12 eV, or −17 for Sc 3d. A shell may have gaps between its marks, so its centre is a mean and needn't be a level. Weight in a distant band can pull a mark far out, and the centre too.", "Densities of states are of both spins, and are converged to about 5%, except beside narrow peaks and in dips. Those at the Fermi level are averaged over about 0.1 eV, so beside a steep edge they take in its tail.", "The rest of the states lies in shells that aren't named, such as most elements' outer s, or in no orbital, as between the atoms. Most metals' empty p shells aren't projected on, so their neighbours' counts and shares take in part of that weight.", "The d shell of Sc is wide enough to take in part of the neighbours' states, so its weight in the filled states and at the Fermi level can be too high.", "These states are calculated without spin–orbit coupling, which would split Au 5d."], "values": {"filled_shells": {"Sc 3d": {"electrons_per_atom": 1.8, "centre_eV": -2.43, "lower_mark_eV": -5.7, "upper_mark_eV": -0.3}, "Pd 4d": {"electrons_per_atom": 9.3, "centre_eV": -3.56, "lower_mark_eV": -4.4, "upper_mark_eV": -2.5}, "Au 5d": {"electrons_per_atom": 9.6, "centre_eV": -5.23, "lower_mark_eV": -6.0, "upper_mark_eV": -4.1}}, "states_at_the_fermi_level_per_eV_per_atom": 0.59, "mean_states_per_eV_per_atom_in_ranges_from_the_fermi_level": {"−1.5 to 0 eV": 0.54, "−0.3 to 0 eV": 0.62, "0 to 0.3 eV": 0.68, "0 to 1.5 eV": 1.14}, "shares_at_the_fermi_level_percent": {"Sc 3d": 62, "Au 5d": 6, "Pd 4d": 3, "the rest": 29}, "states_at_the_fermi_level_per_eV_per_atom_of_its_element": {"Sc 3d": 0.73, "Pd 4d": 0.18, "Au 5d": 0.09}}, "structure": {"cell": {"a": 3.369, "c": 16.814}, "sites": [["Sc", "1a", 0, 0, 0], ["Sc", "2g", 0, 0, 0.202], ["Sc", "2g", 0, 0, 0.4043], ["Pd", "1d", 0.5, 0.5, 0.5], ["Au", "2h", 0.5, 0.5, 0.1004], ["Au", "2h", 0.5, 0.5, 0.3039]], "relaxed_in": "r²SCAN", "starting_structure": "a calculated one from the Alexandria database"}, "ground_state": {"method": "r²SCAN", "program": "our DFT code", "energy_above_hull_meV_per_atom": 6, "magnetic_order": "none"}, "notes_on_the_results": {"notes": ["Within 1.5 eV of the Fermi level the density of states, per eV and atom and averaged over about 0.1 eV, is highest (1.71) at +0.75 eV. Within 1.5 eV of the Fermi level it is lowest (0.29) at the lower end of that range."]}, "run_times": {"this_property": ["Our DFT code, r²SCAN single point with density of states (10 atoms, 363 k-points, 1,444-point k-mesh for the density of states): 19 s on 16 vCPUs (AMD EPYC)."]}}